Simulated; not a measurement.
{"material": "amorphous Sb₅₇S₄₃", "nominal_atomic_percent": {"S": 43.0, "Sb": 57.0}, "how_its_cells_were_made": "A learned potential (a NEP) cooled 6 melts of about 100 atoms (starting temperature 1200 K) at 0.7 K/ps, under 0.3 GPa, and another, PET-MAD, annealed them. VASP, in r²SCAN+rVV10 without spin, then relaxed each glass's atoms and volume at 0 K. The melts were cooled under a load, which was chosen to bring six trial glasses near their measured densities. So fast a quench leaves more disorder than a real glass has, and the composition may really crystallise or unmix.", "cells": 6, "density": {"method": "The volume that VASP's r²SCAN+rVV10 gave after the learned potential's quench.", "known_error": "It was about 4% under the measured density in 32 chalcogenide glasses and films.", "g_per_cm3": 4.78}, "thermal_conductivity": {"method": "Calculated by the harmonic theory of Allen and Feldman, in r²SCAN+rVV10 without spin, by our plane-wave PAW DFT code. That relaxed each cell's atoms again at its volume, to 0.003 eV/Å, and found its force constants by perturbation theory, at 300 eV and Γ. They were interpolated to 4×4×4 wavevectors, with the long-ranged forces of the Born charges. Those forces are left out in cell 1, where the filled and empty levels at that k-point, which may be a defect's, lie within 0.5 eV, and the levels there are smeared by 0.05 eV. A mode's diffusivity sums its couplings to the others by the heat flux, and we gave that sum's delta function a Gaussian's standard deviation of 0.41 to 0.44 meV, which is four spacings of the lower half of the modes. The modes have Bose–Einstein statistics, and the structure is frozen at every temperature. Anharmonicity, the long free paths of sound waves, any electrons' heat and a film's interfaces are left out.", "known_error": "It usually reads low, and it failed its check on changes. For about 35 chalcogenide glasses and films at room temperature, it gave a median of about 0.75 of the measured value, and 0.6 to 1.15 for eight in ten. Most bulk selenides read about 0.7, as did Ge₂Sb₂Te₅, the best-measured film, while one laboratory's films and two Te-rich glasses mostly read high. It followed the changes among bulk Ge–Ga–Se glasses, but among like tellurides it did worse than assuming none. Other temperatures are unchecked, and many such glasses soften or crystallise below 600 K.", "numerical_tests": "In tests on about ten chalcogenide cells, another k-point moved the value at 300 K by up to 4%, and the recommended 500 eV by about 1% at most. Leaving out the Born charges' forces lowered it by 2 to 6%. VASP's force constants, with our own sum, gave 7% more in one cell. Twice the atoms moved GeSe₂'s by −1 ± 3%.", "at_300_k_w_per_m_k": 0.179, "its_standard_error_over_the_cells": 0.002, "by_cell_at_300_k_w_per_m_k": {"1": 0.174, "2": 0.182, "3": 0.179, "4": 0.185, "5": 0.175, "6": 0.176}, "thermal_diffusivity_at_300_k_mm2_per_s": 0.132, "by_temperature_w_per_m_k": {"100 K": 0.152, "150 K": 0.166, "200 K": 0.173, "250 K": 0.176, "300 K": 0.179, "400 K": 0.181, "500 K": 0.182, "600 K": 0.183}}, "minimum_thermal_conductivity": {"method": "Cahill and Pohl's formula, for comparison, with the speeds of sound from Voigt's averages of VASP's r²SCAN+rVV10 elastic constants. For those a learned potential proposed how the ions follow a strain.", "known_error": "It reads high. For about 35 chalcogenides, the value at 300 K was a median 1.3 times the measured one, and 1.1 to 2.1 for eight in ten. Such cells' Young's moduli average about 14% under the measured ones, so the speeds are probably a little low.", "longitudinal_and_transverse_speeds_km_per_s": [2.56, 1.4], "at_300_k_w_per_m_k": 0.31, "at_high_temperature_w_per_m_k": 0.32}, "thermodynamics": {"method": "Our harmonic sums over the same r²SCAN+rVV10 modes of our DFT code, at constant volume.", "known_error": "They weren't checked against measurements. They leave out anharmonicity, expansion, the glass transition and the configurational entropy.", "heat_capacity_j_per_g_k": {"100 K": 0.205, "150 K": 0.245, "200 K": 0.265, "250 K": 0.277, "300 K": 0.283, "400 K": 0.29, "500 K": 0.294, "600 K": 0.295}, "vibrational_entropy_at_300_k_j_per_k_and_mole_of_atoms": 40.3, "zero_point_energy_mev_per_atom": 27.7}, "vibrations": {"method": "Our sums over the same harmonic r²SCAN+rVV10 modes and Allen–Feldman diffusivities of our DFT code, with the cells pooled. A participation ratio is 1 where all atoms share a mode's energy equally.", "known_error": "They weren't checked against measurements. In four cells of various glasses, VASP's wavenumbers agreed within about 5 cm⁻¹ (root mean square). So small a cell describes the lowest band poorly, and overstates a localised mode's participation ratio.", "columns": ["per cent of the modes", "their mean diffusivity in mm²/s", "per cent of the conductivity at 300 K", "their mean participation ratio at Γ", "per cent of the infrared intensity at Γ, by the Born charges of cells 2, 3, 4, 5 and 6"], "by_wavenumber_per_cm": {"0 to 20": [1.9, 0.549, 8.3, 0.31, 0.2], "20 to 40": [8.2, 0.321, 21.1, 0.41, 1.1], "40 to 60": [10.8, 0.231, 19.9, 0.41, 1.9], "60 to 80": [9.9, 0.168, 13.2, 0.4, 2.5], "80 to 100": [8.1, 0.128, 8.2, 0.35, 3.1], "100 to 120": [7.6, 0.091, 5.4, 0.28, 4.9], "120 to 140": [7.2, 0.072, 4.0, 0.25, 6.4], "140 to 160": [9.4, 0.059, 4.3, 0.23, 8.5], "160 to 180": [7.5, 0.042, 2.4, 0.14, 5.5], "180 to 200": [1.4, 0.039, 0.4, 0.06, 4.0], "200 to 220": [1.2, 0.034, 0.3, 0.06, 3.5], "220 to 240": [2.3, 0.053, 0.9, 0.07, 10.3], "240 to 260": [3.7, 0.084, 2.2, 0.11, 12.2], "260 to 280": [4.8, 0.087, 2.9, 0.15, 11.9], "280 to 300": [5.8, 0.078, 3.1, 0.15, 10.7], "300 to 320": [5.4, 0.066, 2.4, 0.14, 7.6], "320 to 340": [3.5, 0.039, 0.9, 0.09, 4.5], "340 to 360": [1.1, 0.011, 0.1, 0.04, 1.2], "360 to 380": [0.1, 0.0, 0.0, 0.02, 0.0]}}, "dielectric_response": {"method": "Perturbation theory in r²SCAN+rVV10 by our DFT code, on one shifted k-point, with the ions' part from the harmonic modes at Γ. One soft mode can dominate that part in a cell, so these are medians over cells 2, 3, 4, 5 and 6.", "known_error": "These weren't checked against measurements, and defect levels in a quenched cell's gap can inflate them. In 99 chalcogenide cells the electronic constant was a median 6% above that of a method in VASP, and the static one 9%. In cells 2, 3, 4, 5 and 6, the program warned that the k-points may be too few for this response.", "electronic_dielectric_constant": 13.1, "static_dielectric_constant": 29.1, "mean_born_charges_e": {"S": -2.52, "Sb": 1.89}}, "run_times": ["r²SCAN+rVV10 relaxation, perturbation theory and Allen–Feldman sums in our DFT code (98 atoms): 847 s on 16 vCPUs (AMD EPYC).", "r²SCAN+rVV10 relaxation, perturbation theory with a field and Allen–Feldman sums in our DFT code, 5 runs (98 to 102 atoms): 656 to 851 s each on 16 vCPUs (AMD EPYC)."]}